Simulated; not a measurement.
{"formula": "KBiMgBr6", "space_group": "P312", "property": "band gap under pressure", "method": {"name": "r²SCAN+rVV10, from cells of slightly less and more volume with the shape and atoms relaxed, at 0 K", "program": "dft", "known_error": "In our tests of r²SCAN on nine mostly stiff crystals without moments, the gap's dE/d ln V was on average 1.0 eV from the measured one and its dE/dP 7 meV per GPa, though a soft crystal's error per GPa can be many times that."}, "notes": ["The slopes leave out spin–orbit coupling, which can change them.", "The remaining notes are on the crystal's structure and ground state.", "Without spin–orbit coupling, the gap in r²SCAN+rVV10 of a compound of Pb, Bi or Po can be far wider than the real one, as it is in PbTe and Bi₂Te₃.", "With spin–orbit coupling a gap in r²SCAN+rVV10 is usually too narrow, so it needn't be nearer the real one than the gap without."], "caution": "Some of these results are doubtful; see the notes after them.", "values": {"gap_slope_with_pressure_meV_per_GPa": null, "gap_slope_with_log_volume_eV": null, "least_direct_gap_slope_with_log_volume_eV": 0.99, "hydrostatic_bulk_modulus_GPa": 15.8}, "structure": {"cell": {"a": 7.152, "c": 6.896}, "sites": [["K", "1a", 0, 0, 0], ["Bi", "1d", "1/3", "2/3", 0.5], ["Mg", "1f", "2/3", "1/3", 0.5], ["Br", "6l", 0.3781, 0.02, 0.2693]], "relaxed_in": "r²SCAN+rVV10", "starting_structure": "a calculated one from the Alexandria database"}, "ground_state": {"method": "r²SCAN+rVV10", "program": "dft", "energy_above_hull_meV_per_atom": 21, "band_gap_eV": 3.83, "band_gap_with_spin_orbit_eV": 2.66, "magnetic_order": "none"}, "notes_on_the_results": {"notes": ["With 2% less and more volume (steps of 0.02 in ln V), and the shape and atoms relaxed, the pressure changes by +0.34 and −0.29 GPa, which is a bulk modulus of 15.8 GPa. Each 1% of volume changes a by 0.11% and c by 0.79%.", "The r²SCAN+rVV10 gap changes by −20 meV when squeezed and by +7 meV when stretched. Those make no single slope, as the bottom of the conduction bands moves to another k-point when stretched. The squeezed side alone gives a dE/d ln V of 1.01 eV and the stretched side 0.35, and neither counts as a result.", "The least direct gap changes by −20 meV when squeezed and by +20 meV when stretched, so its dE/d ln V is 0.99 eV and its dE/dP is −62.6 meV per GPa.", "A slope of under 1 eV in the volume is within the method's error, so even its sign is unsure."]}, "run_times": {"this_property": ["r²SCAN+rVV10 relaxation in a fixed cell, 5 runs (9 atoms, 150 k-points): from 6 s (1 step) to 31 s (4 steps) on 16 vCPUs, summing to 62 s.", "r²SCAN+rVV10 single point with band energies, 3 runs (9 atoms, 4×4×4 k-mesh): from 12 s (bands at 17 k-points) to 18 s (bands at 27 k-points) on 4 vCPUs, summing to 43 s.", "Together these used 19 vCPU-minutes."]}}